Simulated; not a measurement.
{"material": "In₂Se₃-oct on TiNBr", "family": "stacked monolayers of unlike semiconductors", "design": {"first": "TiNBr", "second": "In2Se3-oct"}, "what": "The band offsets of one monolayer on another. The barrier for an electron is the second sheet's conduction edge less the first's, and for a hole the first's valence edge less the second's. Where a sheet's two faces are of different elements, the one named last faces the other sheet. A polar sheet's free structure may be given either way up. No sheet's stability was tested. Structures are Cartesian, in Å.", "method": "Each free sheet is relaxed in r²SCAN+rVV10 within its structure type, after a rough relaxation in PBEsol. Its band edges against the vacuum are HSE06's, with r²SCAN's shift by spin–orbit coupling. A slightly strained common cell, relaxed in r²SCAN+rVV10, adds the dipole that joining makes. It stands for a twisted or incommensurate stack, on which the spacing and binding depend. The sheets' mixing of states and screening of each other are left out, as are excitons, and an alloy is one ordered cell. All is in VASP, without spin polarisation.", "check_against_measurements": {"summary": "No barrier for electrons was scored against a measurement in this family. Five between dichalcogenides of Mo, W or Pt were missed by 0.07 eV on average (Baranowski 2017, Li 2021, Catanzaro 2023, Zhao 2024, Zhang 2025). The one that was found for another sheet, from MoS₂ into BN, is converted from two measurements for holes that disagree (Xing 2020, Huberich 2026), and the calculation is 1.3 eV under their mean. The barrier for holes failed its check, mostly through doubtful measurements that it missed by up to 2.8 eV, as from WSe₂ into SnS₂ (Zribi 2019). It was 0.4 to 0.5 eV too small into BN from three dichalcogenides (Ulstrup 2019, Sushko 2020, Magorrian 2022), and 0.4 too large from MoSe₂ into PbI₂ (Xiao 2020). From WS₂ into GaS it is 0.97 eV, against 0.58 for stoichiometric GaS and 0.92 for a sulphur-poor film (Lu 2021). The least change below is a guess from those misses. No binding energy was checked.", "properties": {"barrier for electrons": {"bar": "unchecked", "least_change_taken_as_resolved": "0.6 eV"}}, "failed": {"barrier for holes": "an error in a change of 1.12 eV, against a bar of 0.35 and 1.07 for predicting no change, mostly through three doubtful measurements among nine"}}, "caution": "Some of these results are doubtful; see the notes after them.", "first": {"name": "TiNBr", "formula": "TiNBr", "structure_type": "rectangular, like FeOCl", "edges_against_the_facing_vacuum_eV": {"r2SCAN": {"valence": -6.545, "conduction": -5.611}, "HSE06": {"valence": -6.939, "conduction": -5.342}, "HSE06_with_spin_orbit_shift": {"valence": -6.931, "conduction": -5.334}}, "edges_in_this_cell's_zone": ["Γ", "Γ"], "gap_eV": 1.597, "least_direct_gap_eV": 1.597, "vacuum_rise_from_far_to_facing_side_eV": -0.0, "before_relaxing": {"symbols": ["Ti", "Ti", "N", "Br", "N", "Br"], "cell": [[3.349, 0.0, 0.0], [0.0, 3.927, 0.0], [0.0, 0.0, 19.49912]], "positions": [[0.0, 0.0, 10.41612], [1.6745, 1.9635, 9.083], [0.0, 1.9635, 10.16616], [1.6745, 0.0, 12.49912], [1.6745, 0.0, 9.33296], [0.0, 1.9635, 7.0]]}, "relaxed": {"symbols": ["Ti", "Ti", "N", "Br", "N", "Br"], "cell": [[3.354744, 0.0, 0.0], [0.0, 3.920715, 0.0], [0.0, 0.0, 19.479949]], "positions": [[0.0, 0.0, 10.496397], [1.677372, 1.960358, 8.983553], [0.0, 1.960358, 10.085304], [1.677372, 0.0, 12.479949], [1.677372, 0.0, 9.394645], [0.0, 1.960358, 7.0]]}}, "second": {"name": "In2Se3-oct", "formula": "In2Se3", "structure_type": "the polar α form, whose octahedral In is nearer the other sheet for oct, and whose tetrahedral In for tet", "edges_against_the_facing_vacuum_eV": {"r2SCAN": {"valence": -6.705, "conduction": -5.499}, "HSE06": {"valence": -6.989, "conduction": -5.432}, "HSE06_with_spin_orbit_shift": {"valence": -6.934, "conduction": -5.43}}, "edges_in_this_cell's_zone": ["Γ", "Γ"], "gap_eV": 1.504, "least_direct_gap_eV": 1.504, "vacuum_rise_from_far_to_facing_side_eV": 1.433, "before_relaxing": {"symbols": ["Se", "In", "Se", "In", "Se"], "cell": [[4.0348, 0.0, 0.0], [-2.0174, 3.494239, 0.0], [0.0, 0.0, 20.217328]], "positions": [[0.0, 0.0, 7.0], [0.0, 2.329493, 8.199109], [0.0, 2.329493, 10.819109], [2.0174, 1.164746, 12.018218], [0.0, 0.0, 13.217328]]}, "relaxed": {"symbols": ["Se", "In", "Se", "In", "Se"], "cell": [[4.032916, 0.0, 0.0], [-2.016458, 3.492607, 0.0], [0.0, 0.0, 20.744168]], "positions": [[0.0, 0.0, 7.0], [-0.0, 2.328405, 8.237844], [-0.0, 2.328405, 10.748834], [2.016458, 1.164202, 12.42927], [0.0, 0.0, 13.744168]]}}, "alignment": "type I, with both carriers lowest in In₂Se₃-oct", "barriers_from_first_into_second_eV": {"electron": -0.059, "hole": -0.034}, "stack": {"principal_strains": [[0.0001, -0.0059], [0.006, -0.0001]], "spacing_A": 3.485, "rigid_binding_meV_per_A2": 11.2, "rise_of_second_sheet_by_the_dipole_eV": 0.037, "before_relaxing": {"symbols": ["Ti", "Ti", "N", "Br", "N", "Br", "Ti", "Ti", "N", "Br", "N", "Br", "Ti", "Ti", "N", "Br", "N", "Br", "Ti", "Ti", "N", "Br", "N", "Br", "Ti", "Ti", "N", "Br", "N", "Br", "Ti", "Ti", "N", "Br", "N", "Br", "Ti", "Ti", "N", "Br", "N", "Br", "Ti", "Ti", "N", "Br", "N", "Br", "Ti", "Ti", "N", "Br", "N", "Br", "Ti", "Ti", "N", "Br", "N", "Br", "Ti", "Ti", "N", "Br", "N", "Br", "Ti", "Ti", "N", "Br", "N", "Br", "Ti", "Ti", "N", "Br", "N", "Br", "Se", "In", "Se", "In", "Se", "Se", "In", "Se", "In", "Se", "Se", "In", "Se", "In", "Se", "Se", "In", "Se", "In", "Se", "Se", "In", "Se", "In", "Se", "Se", "In", "Se", "In", "Se", "Se", "In", "Se", "In", "Se", "Se", "In", "Se", "In", "Se", "Se", "In", "Se", "In", "Se", "Se", "In", "Se", "In", "Se", "Se", "In", "Se", "In", "Se", "Se", "In", "Se", "In", "Se"], "cell": [[12.165156, 0.0, 0.0], [-0.045163, 13.975152, 0.0], [0.0, 0.0, 29.536117]], "positions": [[3.701436, 12.900141, 10.496397], [5.112057, 10.750117, 8.983553], [5.574736, 12.362635, 10.085304], [3.238757, 11.287623, 12.479949], [3.238757, 11.287623, 9.394645], [5.574736, 12.362635, 7.0], [7.448035, 11.825129, 10.496397], [8.858655, 9.675105, 8.983553], [9.321335, 11.287623, 10.085304], [6.985356, 10.212611, 12.479949], [6.985356, 10.212611, 9.394645], [9.321335, 11.287623, 7.0], [11.194634, 10.750117, 10.496397], [0.440099, 8.600094, 8.983553], [0.902778, 10.212611, 10.085304], [10.731954, 9.1376, 12.479949], [10.731954, 9.1376, 9.394645], [0.902778, 10.212611, 7.0], [2.776077, 9.675105, 10.496397], [4.186698, 7.525082, 8.983553], [4.649377, 9.137599, 10.085304], [2.313398, 8.062588, 12.479949], [2.313398, 8.062588, 9.394645], [4.649377, 9.137599, 7.0], [6.522676, 8.600094, 10.496397], [7.933296, 6.45007, 8.983553], [8.395976, 8.062588, 10.085304], [6.059997, 6.987576, 12.479949], [6.059997, 6.987576, 9.394645], [8.395976, 8.062588, 7.0], [10.269275, 7.525082, 10.496397], [11.679895, 5.375058, 8.983553], [-0.022581, 6.987576, 10.085304], [9.806595, 5.912564, 12.479949], [9.806595, 5.912564, 9.394645], [-0.022581, 6.987576, 7.0], [1.850718, 6.45007, 10.496397], [3.261339, 4.300047, 8.983553], [3.724018, 5.912564, 10.085304], [1.388039, 4.837553, 12.479949], [1.388039, 4.837553, 9.394645], [3.724018, 5.912564, 7.0], [5.597317, 5.375059, 10.496397], [7.007937, 3.225035, 8.983553], [7.470617, 4.837553, 10.085304], [5.134637, 3.762541, 12.479949], [5.134637, 3.762541, 9.394645], [7.470617, 4.837553, 7.0], [9.343916, 4.300047, 10.496397], [10.754536, 2.150023, 8.983553], [11.217216, 3.762541, 10.085304], [8.881236, 2.687529, 12.479949], [8.881236, 2.687529, 9.394645], [11.217216, 3.762541, 7.0], [0.925359, 3.225035, 10.496397], [2.335979, 1.075012, 8.983553], [2.798659, 2.687529, 10.085304], [0.46268, 1.612518, 12.479949], [0.46268, 1.612518, 9.394645], [2.798659, 2.687529, 7.0], [4.671958, 2.150023, 10.496397], [6.082578, -0.0, 8.983553], [6.545258, 1.612517, 10.085304], [4.209278, 0.537506, 12.479949], [4.209278, 0.537506, 9.394645], [6.545258, 1.612517, 7.0], [8.418557, 1.075012, 10.496397], [9.784015, 12.90014, 8.983553], [10.291857, 0.537506, 10.085304], [7.910715, 13.437646, 12.479949], [7.910715, 13.437646, 9.394645], [10.291857, 0.537506, 7.0], [0.0, 0.0, 10.496397], [1.365458, 11.825129, 8.983553], [1.828137, 13.437646, 10.085304], [11.657314, 12.362635, 12.479949], [11.657314, 12.362635, 9.394645], [1.828137, 13.437646, 7.0], [10.436339, 3.663788, 22.536117], [8.412576, 2.499192, 21.298273], [8.412576, 2.499192, 18.787283], [8.40505, 4.828384, 17.106847], [10.436339, 3.663788, 15.791949], [8.420104, 0.17, 22.536117], [6.351179, 12.980556, 21.298273], [6.351179, 12.980556, 18.787283], [6.388815, 1.334596, 17.106847], [8.420104, 0.17, 15.791949], [10.413758, 10.651364, 22.536117], [8.389995, 9.486768, 21.298273], [8.389995, 9.486768, 18.787283], [8.382469, 11.81596, 17.106847], [10.413758, 10.651364, 15.791949], [8.397522, 7.157576, 22.536117], [6.37376, 5.99298, 21.298273], [6.37376, 5.99298, 18.787283], [6.366233, 8.322172, 17.106847], [8.397522, 7.157576, 15.791949], [6.381287, 3.663788, 22.536117], [4.357524, 2.499192, 21.298273], [4.357524, 2.499192, 18.787283], [4.349998, 4.828384, 17.106847], [6.381287, 3.663788, 15.791949], [4.365052, 0.17, 22.536117], [2.296127, 12.980556, 21.298273], [2.296127, 12.980556, 18.787283], [2.333763, 1.334596, 17.106847], [4.365052, 0.17, 15.791949], [6.358706, 10.651364, 22.536117], [4.334943, 9.486768, 21.298273], [4.334943, 9.486768, 18.787283], [4.327417, 11.81596, 17.106847], [6.358706, 10.651364, 15.791949], [4.342471, 7.157576, 22.536117], [2.318708, 5.99298, 21.298273], [2.318708, 5.99298, 18.787283], [2.311181, 8.322172, 17.106847], [4.342471, 7.157576, 15.791949], [2.326235, 3.663788, 22.536117], [0.302473, 2.499192, 21.298273], [0.302473, 2.499192, 18.787283], [0.294946, 4.828384, 17.106847], [2.326235, 3.663788, 15.791949], [0.31, 0.17, 22.536117], [10.40623, 12.980556, 21.298273], [10.40623, 12.980556, 18.787283], [10.443866, 1.334596, 17.106847], [0.31, 0.17, 15.791949], [2.303654, 10.651364, 22.536117], [0.279891, 9.486768, 21.298273], [0.279891, 9.486768, 18.787283], [0.272365, 11.81596, 17.106847], [2.303654, 10.651364, 15.791949], [0.287419, 7.157576, 22.536117], [10.428812, 5.99298, 21.298273], [10.428812, 5.99298, 18.787283], [10.421285, 8.322172, 17.106847], [0.287419, 7.157576, 15.791949]]}, "relaxed": {"symbols": ["Ti", "Ti", "N", "Br", "N", "Br", "Ti", "Ti", "N", "Br", "N", "Br", "Ti", "Ti", "N", "Br", "N", "Br", "Ti", "Ti", "N", "Br", "N", "Br", "Ti", "Ti", "N", "Br", "N", "Br", "Ti", "Ti", "N", "Br", "N", "Br", "Ti", "Ti", "N", "Br", "N", "Br", "Ti", "Ti", "N", "Br", "N", "Br", "Ti", "Ti", "N", "Br", "N", "Br", "Ti", "Ti", "N", "Br", "N", "Br", "Ti", "Ti", "N", "Br", "N", "Br", "Ti", "Ti", "N", "Br", "N", "Br", "Ti", "Ti", "N", "Br", "N", "Br", "Se", "In", "Se", "In", "Se", "Se", "In", "Se", "In", "Se", "Se", "In", "Se", "In", "Se", "Se", "In", "Se", "In", "Se", "Se", "In", "Se", "In", "Se", "Se", "In", "Se", "In", "Se", "Se", "In", "Se", "In", "Se", "Se", "In", "Se", "In", "Se", "Se", "In", "Se", "In", "Se", "Se", "In", "Se", "In", "Se", "Se", "In", "Se", "In", "Se", "Se", "In", "Se", "In", "Se"], "cell": [[12.165156, 0.0, 0.0], [-0.045163, 13.975152, 0.0], [0.0, 0.0, 29.714846]], "positions": [[3.701427, 12.89906, 10.506316], [5.112545, 10.749611, 8.984658], [5.574765, 12.362529, 10.086918], [3.247549, 11.293711, 12.488844], [3.237939, 11.286246, 9.403193], [5.574479, 12.362139, 7.0], [7.447903, 11.825824, 10.505953], [8.859057, 9.673263, 8.984898], [9.322401, 11.287101, 10.088456], [6.993385, 10.206374, 12.479793], [6.985237, 10.21059, 9.401437], [9.321327, 11.287663, 7.000815], [11.195088, 10.750332, 10.513096], [0.440449, 8.59983, 8.985594], [0.902925, 10.212683, 10.089949], [10.732726, 9.131308, 12.495186], [10.732378, 9.137579, 9.406158], [0.903299, 10.212663, 7.0017], [2.776344, 9.673753, 10.512399], [4.187469, 7.525222, 8.985654], [4.649436, 9.137601, 10.089191], [2.313179, 8.065333, 12.499879], [2.313527, 8.062864, 9.406331], [4.64873, 9.137831, 7.000582], [6.52353, 8.600011, 10.509373], [7.93249, 6.448628, 8.985484], [8.397247, 8.061327, 10.088078], [6.06442, 6.986137, 12.495406], [6.059729, 6.9861, 9.404484], [8.395784, 8.062095, 7.000281], [10.270769, 7.525728, 10.512965], [11.679742, 5.374878, 8.985254], [12.142569, 6.987483, 10.088378], [9.810175, 5.909661, 12.497681], [9.80644, 5.9113, 9.406277], [12.142568, 6.987363, 7.001041], [1.849058, 6.448486, 10.513319], [3.261387, 4.301593, 8.985229], [3.723297, 5.913132, 10.089462], [1.384619, 4.842964, 12.493638], [1.388164, 4.838289, 9.405526], [3.72429, 5.91244, 7.000397], [5.597181, 5.374784, 10.511667], [7.007589, 3.224727, 8.985546], [7.471059, 4.836535, 10.089685], [5.125757, 3.763205, 12.488867], [5.135255, 3.764281, 9.403184], [7.471427, 4.836626, 7.000691], [9.344349, 4.300858, 10.513938], [10.75505, 2.149707, 8.985628], [11.217039, 3.762045, 10.088875], [8.87716, 2.683673, 12.499248], [8.881725, 2.687091, 9.406119], [11.216655, 3.761932, 7.001638], [0.924794, 3.224072, 10.511448], [2.335536, 1.075513, 8.984798], [2.797657, 2.687821, 10.087609], [0.463706, 1.62051, 12.495152], [0.4623, 1.611599, 9.406148], [2.798861, 2.687104, 7.000767], [4.671729, 2.148999, 10.50622], [6.082705, 0.000106, 8.983204], [6.545613, 1.612004, 10.088054], [4.206804, 0.543395, 12.475109], [4.209477, 0.538008, 9.399728], [6.545817, 1.612615, 7.000126], [8.418577, 1.075451, 10.51078], [9.784595, 12.89952, 8.98554], [10.29228, 0.536848, 10.09034], [7.905179, 13.428389, 12.483668], [7.911374, 13.438102, 9.401936], [10.29177, 0.537204, 7.001112], [-0.044875, 13.974782, 10.514184], [1.364742, 11.824661, 8.985371], [1.827556, 13.437707, 10.08927], [11.65761, 12.360605, 12.500276], [11.657614, 12.362722, 9.407446], [1.828209, 13.437382, 7.000947], [10.437476, 3.662355, 22.714116], [8.410581, 2.502806, 21.480625], [8.412333, 2.499331, 18.967765], [8.409074, 4.828489, 17.282818], [10.440661, 3.665541, 15.967521], [8.421682, 0.168404, 22.714846], [6.350663, 12.984258, 21.480995], [6.35327, 12.980143, 18.969322], [6.392014, 1.336043, 17.289868], [8.423824, 0.178605, 15.985686], [10.41455, 10.64953, 22.714308], [8.38781, 9.490754, 21.480099], [8.389607, 9.485097, 18.966259], [8.384449, 11.815723, 17.288142], [10.408881, 10.656329, 15.973371], [8.398735, 7.15552, 22.714026], [6.372688, 5.996259, 21.480591], [6.374829, 5.992345, 18.966119], [6.367536, 8.319473, 17.283289], [8.39542, 7.163773, 15.968211], [6.381929, 3.66184, 22.714646], [4.355326, 2.502142, 21.478937], [4.357983, 2.500639, 18.966111], [4.350929, 4.827835, 17.286719], [6.387045, 3.665764, 15.977779], [4.365888, 0.168253, 22.714071], [2.293925, 12.984147, 21.480402], [2.294966, 12.979875, 18.967634], [2.333169, 1.334308, 17.287381], [4.366422, 0.165487, 15.994426], [6.359202, 10.64898, 22.714588], [4.332326, 9.48991, 21.478825], [4.335537, 9.486283, 18.965737], [4.32536, 11.812928, 17.294008], [6.350946, 10.658727, 15.987327], [4.343089, 7.155294, 22.713728], [2.316373, 5.996543, 21.480069], [2.317241, 5.991772, 18.964854], [2.310616, 8.318962, 17.283396], [4.338554, 7.156956, 15.971183], [2.327273, 3.661779, 22.713841], [0.300988, 2.502412, 21.480811], [0.30318, 2.49921, 18.966133], [0.296461, 4.828443, 17.279845], [2.33029, 3.658773, 15.972388], [0.310546, 0.168075, 22.714608], [10.403507, 12.983746, 21.478981], [10.407138, 12.981086, 18.96629], [10.446774, 1.336682, 17.288917], [0.30997, 0.167614, 15.976911], [2.304556, 10.649052, 22.714122], [0.278067, 9.490332, 21.480414], [0.280506, 9.485512, 18.966093], [0.271931, 11.81527, 17.28462], [2.29656, 10.648847, 15.979932], [0.287866, 7.155201, 22.714096], [10.42596, 5.995981, 21.478627], [10.429012, 5.993482, 18.963883], [10.42186, 8.32132, 17.283774], [0.284179, 7.158061, 15.965081]]}}, "notes_on_the_results": {"warnings": ["One barrier is too near zero for this method to settle the type of alignment."]}, "run_times": ["r²SCAN+rVV10 relaxation of a free sheet in VASP, on 10×8 k-points (6 atoms): 735 s on 16 vCPUs (AMD EPYC).", "r²SCAN and HSE06 bands of a free sheet in VASP, on 14×12 k-points (6 atoms): 1,091 s on 16 vCPUs (Intel Xeon).", "r²SCAN bands of a free sheet with spin–orbit coupling in VASP, on 28×24 k-points (6 atoms): 1,035 s on 16 vCPUs (AMD EPYC).", "r²SCAN+rVV10 relaxation of a free sheet in VASP, on 8×8 k-points (5 atoms): 721 s on 16 vCPUs (AMD EPYC).", "r²SCAN and HSE06 bands of a free sheet in VASP, on 12×12 k-points (5 atoms): 525 s on 16 vCPUs (Intel Xeon).", "r²SCAN bands of a free sheet with spin–orbit coupling in VASP, on 24×24 k-points (5 atoms): 746 s on 16 vCPUs (AMD EPYC).", "r²SCAN+rVV10 search for the stack's spacing in VASP, on 2×2 k-points (138 atoms): 5,832 s on 60 vCPUs (AMD EPYC).", "r²SCAN+rVV10 relaxation of the stack in VASP, on 2×2 k-points, 2 runs (138 atoms): 2,598 to 4,415 s each on 60 vCPUs (AMD EPYC, Intel Xeon).", "r²SCAN+rVV10 energy and dipole of the stack in VASP, on 2×2 k-points (138 atoms): 2,081 s on 60 vCPUs (AMD EPYC).", "r²SCAN+rVV10 energy and dipole of the stack's lower sheet in VASP, on 2×2 k-points (78 atoms): 1,892 s on 60 vCPUs (AMD EPYC).", "r²SCAN+rVV10 energy and dipole of the stack's upper sheet in VASP, on 2×2 k-points (60 atoms): 723 s on 60 vCPUs (Intel Xeon)."]}